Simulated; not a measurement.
{"formula": "La2Ni3Cu", "space_group": "Fmmm", "property": "relaxed structure and formation energy", "method": {"name": "r²SCAN", "program": "dft", "known_error": "On magnetic metals in our tests, it missed measured formation enthalpies by 0.08 eV per atom and volumes by 2% on average. Its competing phases and elements may have used any of our builds. Put on one zero, their energies agreed within 0.13 meV per atom in nine of ten, but about one magnetic run in fifty ended in another state."}, "notes": ["A learned potential took the relaxation's first steps, and DFT finished it. No distortion of lower symmetry was looked for, except any that an order of spins or orbitals brings, so the crystal may be unstable against one.", "The hull is built from a list of measured and predicted phases of these elements, in the same method. Most of those were relaxed by a learned potential and then loosely by DFT, which in a few left the potential's cell as it was.", "In our tests the cohesive energies of 22 transition metals missed by 0.4 eV per atom on average, and a compound carries its elements' errors in proportion.", "The states at the Fermi level are averaged over about 0.1 eV.", "A label such as La1 counts that element's sites, in the structure's order.", "The formation energy is relative to double hcp La, ferromagnetic fcc Ni and fcc Cu.", "Our list of phases has no other structure of this formula, so none was compared."], "caution": "Some of these results are doubtful; see the notes after them.", "values": {"formation_energy_eV_per_atom": -0.235, "energy_above_hull_meV_per_atom": 21, "cohesive_energy_eV_per_atom": 4.52, "band_gap_eV": 0.0, "states_at_fermi_level_per_eV_per_atom": 0.51, "unenhanced_sommerfeld_coefficient_mJ_per_K2_per_mol_of_atoms": 1.2, "density_g_per_cm3": 7.35, "volume_Å3_per_atom": 19.47, "magnetic_order": "antiferromagnetic", "kind_of_order_is_decided_in_this_method": false, "net_moment_μB_per_formula_unit": 0.0, "dimensions_of_bonding": 3, "is_polar": false, "nearest_neighbours_Å": {"Ni–Ni": 2.34, "Ni–Cu": 2.41, "La–Ni": 3.07, "La–Cu": 3.1}, "neighbours": {"La1": "4 Cu at 3.10 Å, 8 Ni (4 at 3.11 and 4 at 3.12 Å) and 2 La at 3.99 Å", "La2": "10 Ni (6 at 3.07 and 4 at 3.12 Å), 2 Cu at 3.10 Å and 2 La at 3.99 Å", "Ni1": "2 Ni at 2.34 Å, 1 Cu at 2.41 Å and 6 La (2 at 3.07 and 4 at 3.12 Å)", "Ni2": "2 Ni at 2.34 Å, 1 Cu at 2.41 Å and 6 La (2 at 3.07, 2 at 3.11 and 2 at 3.12 Å)", "Cu": "3 Ni at 2.41 Å and 6 La at 3.10 Å"}, "lowest_mixture_of_other_formulas": [{"formula": "La7Ni16", "space_group": "I-42m", "share_of_atoms": 0.639, "formation_energy_eV_per_atom": -0.278, "structure_is_from": "the Materials Project"}, {"formula": "LaCu2", "space_group": "P6/mmm", "share_of_atoms": 0.25, "formation_energy_eV_per_atom": -0.195, "structure_is_from": "the Materials Project"}, {"formula": "LaNi", "space_group": "Cmcm", "share_of_atoms": 0.111, "formation_energy_eV_per_atom": -0.264, "structure_is_from": "the Materials Project"}], "energy_above_that_mixture_meV_per_atom": 21}, "structure": {"cell": {"a": 7.972, "b": 8.245, "c": 14.22}, "sites": [["La", "8f", 0.25, 0.25, 0.25], ["La", "8g", 0.25, 0, 0], ["Ni", "8i", 0, 0, 0.1639], ["Ni", "16m", 0, 0.2459, 0.0822], ["Cu", "8i", 0, 0, 0.3333]], "relaxed_in": "r²SCAN", "before_relaxation": {"source": "a calculated one from the Alexandria database", "space_group": "Fmmm", "cell": {"a": 7.925, "b": 8.298, "c": 14.411}, "sites": [["La", "8f", 0.25, 0.25, 0.25], ["La", "8g", 0.2487, 0, 0], ["Ni", "8i", 0, 0, 0.1652], ["Ni", "16m", 0, 0.2461, 0.0823], ["Cu", "8i", 0, 0, 0.3338]]}}, "notes_on_the_results": {"notes": ["The relaxed crystal is itself among the listed phases, one from Alexandria.", "The magnetic order is undecided, since the lowest states are too close to rank with confidence. DFT often gives a metal weak moments that the real one lacks, so this one's may not be real."]}, "run_times": {"relaxation_and_ground_state": ["The learned potential PET-OMat, first guess at the structure, which DFT may not use (12 atoms): 7 s on 4 vCPUs (AMD EPYC).", "r²SCAN single point, 9 runs (12 atoms): from 17 s (36 k-points, spin-polarised) to 66 s (144 k-points, spin-polarised, light settings) on 4 vCPUs (AMD EPYC), summing to 5.9 min.", "r²SCAN single point, 24 runs (spin-polarised): from 10 s (12 atoms, 144 k-points, light settings) to 65 s (24 atoms, 192 k-points) on 16 vCPUs (AMD EPYC), summing to 12 min.", "r²SCAN relaxation (12 atoms, 192 k-points, spin-polarised, 4 steps): 30 s on 16 vCPUs (AMD EPYC).", "r²SCAN single point with band energies (24 atoms, 192 k-points, bands at 95 k-points, spin-polarised): 2.0 min on 16 vCPUs (AMD EPYC).", "Together these used 4.3 vCPU-hours."]}}